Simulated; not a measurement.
{"formula": "EuMo2Ge2N", "space_group": "P4/mmm", "property": "magnetic ground state among collinear orders", "method": {"name": "r²SCAN", "program": "dft", "known_error": "On compounds whose moments are Eu's in our tests, it told rightly whether a magnet has a net moment or is an antiferromagnet in 40 of 65, gave a net moment to 25 of the 51 antiferromagnets, and gave moments to all 6 that have no magnetic order. Its competing phases and elements may have used any of our builds. Put on one zero, their energies agreed within 0.13 meV per atom in nine of ten, but about one magnetic run in fifty ended in another state."}, "notes": ["The moments are spins alone, and a site's is that within a sphere whose radius is about 0.4 of its atom's shortest bond.", "The polarisation is averaged over about 0.1 eV.", "Eu's filled 4f levels lie too high, and can add states of one spin at the Fermi level, so the polarisation may be far too large.", "r²SCAN puts Eu's filled 4f levels too high, which narrows the gap of a compound of divalent Eu or closes it, and its volume can be 5% too small. It also binds trivalent Eu too weakly, by about 0.6 eV for each Eu atom beyond its usual error, in our test against measurement.", "r²SCAN can choose the wrong magnetic order in a metal."], "caution": "Some of these results are doubtful; see the notes after them.", "values": {"magnetic_order": "ferromagnetic", "kind_of_order_is_decided_in_this_method": true, "net_moment_μB_per_formula_unit": 6.44, "magnetisation_T": 0.76, "site_moments_μB": {"Eu": 6.67, "Mo": -0.12}, "spin_polarisation_at_fermi_level_percent": 23, "list_of_orders": [{"order": "parallel spins", "energy_meV_per_magnetic_atom": 0}, {"order": "spins opposed in 1/4 of the Eu–Eu pairs at 4.16 Å and half at 5.70 Å", "energy_meV_per_magnetic_atom": 8.4}, {"order": "spins opposed in half of the Eu–Eu pairs at 4.16 Å and none at 5.70 Å", "energy_meV_per_magnetic_atom": 8.7}, {"order": "spins opposed in none of the Eu–Eu pairs at 4.16 Å and all at 5.70 Å", "energy_meV_per_magnetic_atom": 11.8}]}, "structure": {"cell": {"a": 4.165, "c": 5.695}, "sites": [["Eu", "1a", 0, 0, 0], ["Mo", "2e", 0, 0.5, 0.5], ["Ge", "2h", 0.5, 0.5, 0.2143], ["N", "1b", 0, 0, 0.5]], "relaxed_in": "r²SCAN", "starting_structure": "a calculated one, made by putting other elements into a structure from the Materials Project or the Crystallography Open Database and relaxing it with the learned potential PET-OMat"}, "ground_state": {"method": "r²SCAN", "program": "dft", "energy_above_hull_meV_per_atom": 4}, "notes_on_the_results": {"notes": ["By their coarse meshes of k-points, the list's energies can be several meV off.", "The pairs that N bridges at over 140° are Eu–N–Eu at 5.70 Å (180°).", "This is the lowest state found from seven collinear starts. The list's distances and energies, per Eu, are from rougher runs with fewer k-points, on the structure relaxed from parallel spins. With the two compared states relaxed and with the full k-points, the best other state of short period (spins opposed in half of the pairs at 4.16 Å and none at 5.70 Å) lies 9.4 meV per Eu higher. An order that turns over less often, as with two layers up and two down, or unevenly, as with one spin in four, lies closer to parallel spins, at +8.2 meV per Eu with the full k-points, but isn't counted as the best other state. The list leaves out further states, from +12.2 up."]}}